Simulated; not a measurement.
{"material": "amorphous C₈₄H₁₆ at 2.665 g/cm³", "family": "covalent amorphous films", "design": {"base": "C", "second": "H", "second_percent": 16, "third": null, "third_percent": 0, "fourth": null, "fourth_percent": 0, "packing": 85}, "nominal_atomic_percent": {"C": 84.0, "H": 16.0}, "method": "One cell of this glass, which learned potentials quenched from the melt and DFT then relaxed. One cell's values scatter about the glass's. Springs hindered gas molecules from forming while it was hot, and where there is Si they also hinder any O from bonding to C or H. The density is an input. So fast a quench leaves far more dangling bonds than a real film has, and the composition may really crystallise or unmix. VASP then calculated the cells in r²SCAN+rVV10 at one k-point, without spin. A cell counts as relaxed if no force is over 0.15 eV/Å. A learned potential proposes how the ions follow a strain or a field, and directions in which it slides are pinned. That can leave one cell's modulus a fifth too high. The moduli are Voigt's averages, an upper bound. Neighbours are counted within 0.4 Å of the sum of their covalent radii but not across four-membered rings, and their means are over the atoms other than hydrogen. The mean bond length averages each kind of bond's median, and leaves out bonds to hydrogen. The formation energy is from the elements' crystals and molecules, whose runs had their own cutoff and k-meshes, with no correction. The electrons' responses are plain r²SCAN's. The spectrum is of independent electrons on a finer mesh, with the empty bands raised by HSE06's shift. The index is at 633 nm, from ε∞ in a finite field, with that spectrum's dispersion. A defect's absorption can pull a cell's index below √ε∞.", "check_against_measurements": {"summary": "Against measurements on deposited films, at their measured densities, this method's mean error, and its root-mean-square error in a change, were: Young's modulus 15% high and 31% (9 cases, and 4 with no value); index 31% high and 76% (10 cases, and 7 with no value); dielectric constant κ 4% low and 23% (13 cases, and 1 with no value). Over amorphous materials of all sorts, they were 1% high and 2% for 50 bond lengths, and 1% high and 13% for 53 coordination numbers. The index did no better than predicting no change. No formation energy or thermal conductivity was compared.", "properties": {"Young's modulus": {"bar": "missed, with an error in a change of 31%, against a bar of 22% and 143% for predicting no change", "least_change_taken_as_resolved": "37%"}, "dielectric constant κ": {"bar": "missed, with an error in a change of 23%, against a bar of 15% and 40% for predicting no change", "least_change_taken_as_resolved": "27%"}, "mean bond length": {"bar": "missed, with an error in a change of 2.7% among films, against a bar of 2% and 22% for predicting no change", "least_change_taken_as_resolved": "4%"}, "mean coordination number": {"bar": "missed, with an error in a change of 13% (15% among films), against a bar of 10% and 69% for predicting no change", "least_change_taken_as_resolved": "17%"}}, "failed": {"refractive index": "an error in a change of 76%, against a bar of 3.5% and 18% for predicting no change"}}, "atoms_in_the_cell": {"C": 94, "H": 18}, "density_g_per_cm3": 2.665, "youngs_modulus_gpa": 426.705, "mean_coordination": 3.383, "mean_bond_length_angstrom": 1.48, "formation_energy_ev_per_atom": 0.466, "pressure_gpa": 14.307, "bulk_modulus_gpa": 278.597, "shear_modulus_gpa": 171.405, "failures": [], "structure_from_the_learned_potential": {"cubic_cell_side_angstrom": 8.941, "positions_angstrom": {"C": [[2.84, 6.652, 2.819], [6.85, 8.444, 6.517], [1.759, 6.797, 8.023], [6.935, 4.202, 0.028], [2.929, 5.136, 2.919], [7.973, 0.563, 3.269], [0.009, 7.727, 5.507], [8.873, 4.736, 2.644], [4.155, 7.975, 1.165], [2.418, 0.675, 0.629], [7.727, 7.418, 6.163], [2.646, 3.109, 0.009], [3.787, 2.424, 3.078], [0.738, 6.718, 4.952], [8.845, 2.986, 8.032], [4.707, 4.213, 8.113], [6.443, 3.001, 0.803], [4.9, 1.449, 6.424], [3.879, 7.503, 3.639], [2.525, 2.794, 3.492], [5.509, 7.637, 1.31], [6.243, 1.828, 6.599], [5.855, 1.257, 3.547], [0.16, 3.543, 6.712], [7.4, 6.091, 6.375], [6.527, 8.316, 0.678], [6.387, 7.673, 3.563], [3.13, 6.873, 1.282], [4.962, 2.655, 0.93], [2.953, 7.41, 7.381], [8.905, 5.47, 8.652], [3.492, 5.42, 5.899], [0.403, 5.277, 5.099], [6.105, 4.335, 7.628], [1.526, 0.512, 4.634], [6.423, 3.304, 6.452], [4.516, 0.128, 6.596], [0.017, 8.866, 1.097], [0.119, 8.793, 2.651], [3.807, 0.344, 0.876], [6.698, 5.686, 2.049], [2.843, 3.033, 6.099], [7.882, 5.072, 5.404], [8.055, 6.362, 0.298], [6.716, 0.083, 3.492], [7.774, 3.692, 5.962], [5.129, 3.62, 5.73], [8.568, 1.398, 0.777], [8.744, 2.616, 5.572], [3.729, 5.582, 0.818], [3.77, 8.906, 3.943], [3.85, 4.641, 1.947], [6.63, 2.385, 3.518], [1.431, 8.555, 0.703], [4.317, 3.319, 2.093], [7.498, 5.155, 3.01], [1.345, 0.546, 3.154], [4.202, 2.642, 5.97], [1.957, 1.837, 0.121], [1.876, 7.265, 0.508], [8.472, 1.19, 5.903], [5.986, 6.82, 2.399], [4.907, 1.192, 0.869], [5.553, 5.631, 4.458], [2.779, 8.893, 4.982], [5.519, 8.088, 6.785], [8.678, 2.418, 1.875], [2.126, 4.147, 3.479], [0.696, 4.261, 3.887], [8.849, 3.711, 1.532], [6.261, 5.758, 7.065], [6.813, 5.559, 0.64], [5.276, 6.735, 7.075], [0.259, 2.742, 4.18], [3.897, 6.268, 7.214], [2.496, 4.342, 6.163], [1.455, 1.884, 3.857], [0.57, 1.797, 8.59], [4.742, 4.905, 5.267], [1.003, 5.733, 7.688], [7.214, 0.857, 6.429], [4.445, 1.179, 3.479], [7.935, 7.88, 0.38], [8.083, 2.071, 3.25], [4.129, 3.03, 8.653], [6.983, 5.303, 4.262], [8.508, 4.08, 0.069], [5.195, 6.897, 3.796], [1.079, 4.741, 6.454], [3.09, 8.655, 6.429], [6.191, 0.708, 0.574], [7.124, 1.7, 0.508], [4.021, 5.387, 8.432], [0.337, 0.193, 5.414]], "H": [[7.872, 2.509, 7.874], [1.692, 6.98, 4.566], [2.1, 2.293, 6.331], [2.272, 0.319, 2.67], [2.414, 3.659, 0.919], [2.448, 0.433, 6.948], [1.85, 7.043, 2.972], [0.116, 7.742, 2.943], [3.422, 7.935, 8.204], [0.437, 5.632, 2.267], [6.671, 3.255, 1.833], [0.495, 0.992, 7.852], [4.274, 2.198, 7.98], [6.225, 3.367, 3.643], [2.191, 3.708, 8.183], [3.059, 6.19, 5.272], [5.96, 6.077, 0.224], [8.108, 8.2, 8.283]]}}, "structure_relaxed_by_dft": {"cubic_cell_side_angstrom": 8.941, "positions_angstrom": {"C": [[2.838, 6.685, 2.831], [6.852, 8.446, 6.525], [1.739, 6.787, 8.039], [6.932, 4.193, 0.026], [2.925, 5.164, 2.928], [7.983, 0.553, 3.25], [0.018, 7.728, 5.521], [8.859, 4.724, 2.623], [4.164, 8.018, 1.2], [2.403, 0.698, 0.701], [7.737, 7.423, 6.183], [2.621, 3.126, 0.032], [3.823, 2.457, 3.116], [0.747, 6.719, 4.953], [8.838, 2.979, 8.012], [4.681, 4.218, 8.091], [6.431, 3.005, 0.785], [4.896, 1.446, 6.435], [3.889, 7.519, 3.728], [2.539, 2.808, 3.491], [5.529, 7.662, 1.353], [6.242, 1.822, 6.581], [5.884, 1.255, 3.508], [0.163, 3.539, 6.69], [7.407, 6.098, 6.389], [6.508, 8.309, 0.654], [6.444, 7.629, 3.606], [3.161, 6.915, 1.3], [4.958, 2.677, 0.93], [2.944, 7.402, 7.392], [8.906, 5.458, 8.639], [3.484, 5.396, 5.892], [0.403, 5.276, 5.083], [6.078, 4.329, 7.6], [1.533, 0.501, 4.631], [6.418, 3.304, 6.44], [4.513, 0.131, 6.633], [0.006, 8.862, 1.065], [0.134, 8.784, 2.633], [3.796, 0.37, 0.908], [6.673, 5.659, 2.039], [2.831, 3.01, 6.113], [7.887, 5.082, 5.4], [8.049, 6.349, 0.288], [6.732, 0.078, 3.508], [7.773, 3.692, 5.947], [5.125, 3.598, 5.694], [8.546, 1.388, 0.754], [8.744, 2.615, 5.552], [3.752, 5.612, 0.838], [3.818, 8.938, 3.972], [3.864, 4.667, 1.972], [6.654, 2.389, 3.474], [1.429, 8.567, 0.686], [4.328, 3.353, 2.1], [7.482, 5.134, 2.992], [1.361, 0.531, 3.158], [4.193, 2.621, 5.955], [1.938, 1.847, 0.149], [1.876, 7.276, 0.518], [8.479, 1.193, 5.9], [6.01, 6.807, 2.418], [4.897, 1.224, 0.862], [5.546, 5.634, 4.463], [2.792, 8.866, 4.982], [5.521, 8.088, 6.803], [8.688, 2.406, 1.853], [2.125, 4.157, 3.467], [0.691, 4.257, 3.867], [8.85, 3.697, 1.51], [6.249, 5.754, 7.051], [6.808, 5.556, 0.627], [5.265, 6.735, 7.075], [0.271, 2.733, 4.159], [3.891, 6.264, 7.218], [2.491, 4.32, 6.169], [1.479, 1.878, 3.84], [0.56, 1.789, 8.581], [4.723, 4.878, 5.23], [0.995, 5.716, 7.682], [7.216, 0.86, 6.428], [4.467, 1.207, 3.513], [7.926, 7.869, 0.364], [8.102, 2.07, 3.236], [4.087, 3.043, 8.634], [7.0, 5.366, 4.25], [8.492, 4.071, 0.046], [5.202, 6.899, 3.845], [1.078, 4.731, 6.451], [3.092, 8.66, 6.448], [6.163, 0.71, 0.51], [7.109, 1.687, 0.49], [4.016, 5.401, 8.454], [0.351, 0.193, 5.423]], "H": [[7.873, 2.504, 7.856], [1.728, 6.988, 4.629], [2.093, 2.26, 6.348], [2.294, 0.265, 2.701], [2.418, 3.636, 0.975], [2.449, 0.448, 6.959], [1.836, 7.053, 2.981], [0.131, 7.727, 2.923], [3.413, 7.921, 8.218], [0.427, 5.622, 2.234], [6.676, 3.249, 1.816], [0.516, 0.99, 7.833], [4.221, 2.201, 7.98], [6.235, 3.366, 3.595], [2.129, 3.74, 8.241], [3.048, 6.176, 5.271], [5.97, 6.088, 0.202], [8.111, 8.172, 8.259]]}}, "run_times": ["melt and quenches on learned NEPs in LAMMPS, and an anneal on PET-MAD-S 1.6, 6 runs (112 to 113 atoms): 3,844 to 5,460 s each on 4 vCPUs (AMD EPYC, Intel Xeon).", "r²SCAN+rVV10 relaxation in VASP, 4 runs (112 to 113 atoms): 250 to 376 s each on 16 vCPUs (AMD EPYC, Intel Xeon).", "a step, with no result, 3 runs: 40 to 63 s each on 16 vCPUs (AMD EPYC, Intel Xeon).", "r²SCAN+rVV10 elastic constants in VASP, 4 runs (112 to 113 atoms): 368 to 812 s each on 16 vCPUs (AMD EPYC, Intel Xeon).", "HSE06 levels in VASP, 3 runs (112 to 113 atoms): 72 to 229 s each on 16 vCPUs (AMD EPYC, Intel Xeon).", "r²SCAN optical spectrum in VASP, 3 runs (112 to 113 atoms): 272 to 438 s each on 16 vCPUs (Intel Xeon)."]}